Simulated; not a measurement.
{"material": "amorphous SiO₂/largely crystalline HfO₂ with an oxide layer of 50% Dy and 50% In, at 3.6×10¹⁴ cations/cm²", "family": "thinner and thicker dipole layers between amorphous silica and largely crystalline hafnia", "design": {"dopant": "Dy", "codopant": "In", "share": 50, "cations": 4}, "added_cations_1e14_per_cm2": {"Dy": 1.81, "In": 1.81}, "method": "Learned potentials made this structure. NEP89 quenched the two films, and PET-MAD relaxed them, and then, with every mass set to 25 u, melted the middle of the stack at 5000 K, held it at 3200 K for 4.5 ps, cooled it to 1400 K in 9 ps and then to 100 K, and relaxed it. r²SCAN in our DFT code at 500 eV (PAW, Γ point, dipole correction) then relaxed it for up to 12 steps, towards 0.12 eV/Å. Atoms tagged 0 stayed where the potentials put them, and those tagged 2 moved as one body. The undoped stacks' and crystalline oxides' values were calculated beforehand in our DFT code, with the same PAW files. A threshold shift is the vacuum step of a blank, which is the same stack with a layer of HfO₂, less this stack's. The learned potential is poor for open 4f shells, so it melted Y in place of Dy, and only the DFT relaxation tells the two apart. There Dy is trivalent, with its 4f electrons held in the core, so their levels are left out of the gap. The blank's layer has as many cations as this one. What HSE06 adds to the blank is taken from a blank with eight. No cell was tested for whether bonds still join the silica to the hafnia.", "check_against_measurements": "At this dose the method failed its check. With La, Al and Y, mean shifts from the blank were 0.165 V off, where predicting no shift gives 0.166, though the three came out in the measured order. From the stack with no layer, which wasn't the check's zero, they were 0.05 V off. The measured values were interpolated or scaled from other doses, and the other elements and quantities are unchecked at this one. Measured with Dy alone, in other stacks: about −0.25 V from a 1 nm cap, of which an unknown share reached the interface (Van Elshocht et al., Journal of Vacuum Science and Technology B 27, 209, 2009). No measured shift was compared for In.", "limits": "There is no silicon channel, gate metal or fixed charge, and the layer was put at the interface by hand. The potentials have no explicit long-range electrostatics. PET-MAD's energies favour large dipoles more than r²SCAN's do, so it probably exaggerates differences between layers. The slab's free faces can set its gap. The melt's height is fixed by an assumed volume for each oxide, which the added thickness mostly repeats.", "note": "This is one small glass. Its step scatters from glass to glass by 0.6 to 1.2 V, depending on the layer, so only the mean of many is a prediction. A state's shares are as our DFT code divides it among the atoms, and another division would give other shares.", "caution": "Some of these results are doubtful; see the notes after them.", "zero_of_the_shifts": "The blank only adds HfO₂ to HfO₂, which should shift nothing, yet its vacuum step lies 0.21 ± 0.05 V from that of the stack with no layer, for an unknown cause. So the zero of these shifts is unsure by about that much, and those from the blank were mostly more negative than the measured ones. This layer's mean shift is negative from the blank and positive from the stack with no layer, so the calculation doesn't show which way it moves a threshold.", "threshold_shift_of_all_cells_V": {"mean": -0.118, "standard_error": 0.064, "cells": 128, "mean_from_the_stack_with_no_layer": 0.095}, "r2SCAN": {"vacuum_step_hafnia_less_silica_eV": -1.219, "slab_gap_eV": 3.663, "highest_filled_state_shares": {"O": 0.96, "Si": 0.02, "Hf": 0.01, "Dy": 0.0, "In": 0.01}, "lowest_empty_state_shares": {"O": 0.54, "Si": 0.04, "Hf": 0.03, "Dy": 0.04, "In": 0.36}, "threshold_shift_V": -0.667, "largest_force_left_eV_per_angstrom": 0.079, "dopants": {"Dy": {"effective_coordination_number": 5.31, "oxygen_bond_angstrom": 2.217, "share_of_its_oxygens_on_Si": 0.4, "share_of_its_oxygens_on_Hf": 0.6}, "In": {"effective_coordination_number": 4.33, "oxygen_bond_angstrom": 2.103, "share_of_its_oxygens_on_Si": 0.56, "share_of_its_oxygens_on_Hf": 0.33}}, "Si_O_Si_bridges": 41, "oxygens_on_one_Si": 14, "O_O_bonds": 0}, "structure_from_the_learned_potentials": {"cell_angstrom": [10.5, 10.5, 29.0], "elements": "O O Si O Si Si Si O O O O Si O O O O O O O Si O Si O Si O Si Si O O Si O Si O O O O O Si O O Si O Si Si O O Si O O O O Si Si O O O Si O Si O O O O O O O O Si O Si Si O Hf O O Hf O Hf O O Hf O Hf O O O O O Hf Hf O O Hf O O O O Hf O O Hf O O O O O O O Hf Hf O O O O Hf O Hf O Hf Hf O O Hf Hf Hf O O Hf O O Hf O Hf O O O O Hf O Hf O O O O O O O O Dy O Dy O In In", "tags": "0111000110110110100101010110110110111100010001011111101100011000100111012211111112222121122112112121121111221221212222211222112122222111221121211111111111", "positions_angstrom": [[1.367, 3.552, 9.485], [2.862, 5.284, 10.828], [7.075, 4.606, 9.879], [5.367, 3.231, 12.532], [2.68, 0.043, 7.69], [1.785, 3.06, 7.989], [7.221, 2.867, 6.374], [5.647, 8.948, 14.399], [8.959, 9.387, 11.392], [1.906, 1.447, 7.922], [6.351, 9.382, 11.957], [3.249, 6.497, 11.842], [5.672, 4.278, 9.077], [7.805, 0.337, 16.222], [4.437, 5.753, 12.811], [3.459, 10.0, 9.036], [3.426, 2.464, 14.089], [0.466, 3.497, 7.064], [2.461, 7.602, 9.016], [3.885, 2.42, 15.655], [6.526, 1.433, 5.973], [9.49, 8.21, 16.721], [8.234, 2.994, 7.726], [7.501, 9.999, 11.016], [9.153, 5.465, 6.996], [5.826, 4.792, 12.61], [7.98, 1.122, 14.83], [6.089, 9.77, 7.207], [7.438, 1.092, 11.256], [5.758, 10.151, 13.285], [8.081, 5.749, 9.315], [10.34, 10.167, 10.999], [0.888, 4.078, 11.983], [5.876, 3.805, 6.587], [1.093, 0.059, 15.198], [0.686, 10.325, 12.409], [6.515, 5.258, 11.252], [2.074, 3.844, 10.93], [10.291, 7.312, 8.309], [7.688, 7.738, 7.785], [4.943, 3.433, 7.898], [9.241, 0.464, 14.039], [8.811, 6.591, 8.117], [9.366, 3.856, 6.844], [3.839, 0.305, 6.542], [3.757, 7.869, 11.114], [5.399, 0.698, 6.939], [3.074, 2.639, 11.452], [9.064, 2.876, 12.393], [6.651, 5.226, 13.878], [2.205, 6.758, 13.034], [10.385, 3.45, 13.124], [8.639, 2.138, 11.036], [5.242, 8.067, 8.997], [7.993, 3.32, 10.17], [0.674, 2.178, 13.745], [3.756, 8.474, 9.568], [8.5, 3.417, 5.454], [6.584, 8.789, 8.374], [4.51, 0.588, 12.679], [10.043, 4.671, 14.083], [1.533, 9.385, 7.394], [3.312, 3.668, 7.687], [7.314, 9.8, 9.423], [6.713, 0.791, 13.884], [0.505, 9.265, 9.786], [5.182, 1.82, 8.129], [0.34, 0.589, 13.865], [8.136, 2.678, 15.128], [4.113, 2.177, 12.647], [1.046, 8.33, 8.573], [9.9, 1.192, 10.495], [8.348, 9.743, 22.011], [4.85, 0.679, 23.538], [8.144, 4.295, 19.916], [8.557, 0.294, 18.031], [10.02, 6.943, 17.609], [4.827, 5.388, 17.967], [6.28, 6.587, 18.718], [6.644, 4.032, 17.778], [10.216, 2.882, 19.271], [10.096, 5.611, 21.73], [1.344, 4.492, 22.015], [3.098, 0.355, 21.726], [3.096, 5.603, 21.72], [6.625, 0.172, 18.662], [10.098, 0.36, 21.719], [10.278, 9.427, 17.58], [6.38, 7.826, 15.921], [6.598, 7.079, 23.112], [1.346, 0.677, 23.54], [4.604, 3.92, 15.786], [1.352, 0.633, 17.124], [1.344, 3.12, 23.489], [1.263, 9.555, 19.941], [7.659, 6.105, 16.362], [4.843, 3.121, 23.493], [8.257, 5.626, 18.33], [3.096, 3.077, 21.533], [9.661, 8.064, 15.173], [6.584, 2.839, 19.454], [8.345, 5.931, 23.546], [1.521, 1.765, 19.059], [3.144, 4.242, 17.952], [2.579, 2.083, 16.549], [8.537, 9.58, 19.816], [10.097, 8.334, 21.532], [6.597, 8.332, 21.528], [6.732, 8.484, 19.288], [10.098, 7.081, 23.117], [4.847, 5.93, 23.534], [4.809, 9.249, 19.852], [10.098, 3.084, 21.531], [9.937, 4.386, 18.013], [3.098, 7.076, 23.108], [3.097, 8.329, 21.524], [10.099, 1.828, 23.113], [6.599, 0.36, 21.721], [6.598, 1.826, 23.116], [3.05, 2.973, 19.45], [8.386, 1.871, 19.362], [8.348, 0.678, 23.539], [1.347, 9.743, 22.01], [3.098, 1.826, 23.117], [10.209, 8.204, 19.497], [4.951, 1.284, 16.108], [8.347, 8.373, 23.485], [2.931, 8.435, 19.401], [4.846, 8.371, 23.482], [8.349, 3.119, 23.487], [4.847, 4.488, 22.014], [6.598, 5.607, 21.723], [8.348, 4.495, 22.017], [8.488, 7.094, 19.673], [4.934, 4.273, 19.864], [1.318, 7.07, 19.566], [1.35, 8.371, 23.483], [4.849, 9.742, 22.011], [3.502, 6.821, 18.375], [4.842, 0.179, 17.759], [1.349, 5.93, 23.54], [1.336, 4.195, 19.906], [6.592, 3.081, 21.536], [5.499, 8.797, 17.361], [1.827, 5.932, 15.758], [2.903, 9.917, 17.863], [4.712, 1.816, 19.049], [10.097, 1.559, 17.565], [1.404, 5.58, 17.985], [4.981, 6.438, 16.089], [0.404, 6.542, 14.252], [7.968, 8.517, 17.291], [7.012, 4.233, 15.601], [3.589, 5.621, 14.811]]}, "structure_after_r2SCAN": {"cell_angstrom": [10.5, 10.5, 29.0], "elements": "O O Si O Si Si Si O O O O Si O O O O O O O Si O Si O Si O Si Si O O Si O Si O O O O O Si O O Si O Si Si O O Si O O O O Si Si O O O Si O Si O O O O O O O O Si O Si Si O Hf O O Hf O Hf O O Hf O Hf O O O O O Hf Hf O O Hf O O O O Hf O O Hf O O O O O O O Hf Hf O O O O Hf O Hf O Hf Hf O O Hf Hf Hf O O Hf O O Hf O Hf O O O O Hf O Hf O O O O O O O O Dy O Dy O In In", "tags": "0111000110110110100101010110110110111100010001011111101100011000100111012211111112222121122112112121121111221221212222211222112122222111221121211111111111", "positions_angstrom": [[1.367, 3.552, 9.485], [2.842, 5.353, 10.781], [7.054, 4.629, 9.889], [5.312, 3.292, 12.512], [2.68, 0.043, 7.69], [1.785, 3.06, 7.989], [7.221, 2.867, 6.374], [5.492, 9.062, 14.34], [8.974, 9.404, 11.373], [1.906, 1.447, 7.922], [6.369, 9.394, 11.951], [3.217, 6.542, 11.825], [5.672, 4.278, 9.077], [7.754, 0.503, 16.119], [4.38, 5.809, 12.784], [3.459, 10.0, 9.036], [3.332, 2.364, 13.974], [0.466, 3.497, 7.064], [2.461, 7.602, 9.016], [3.756, 2.562, 15.525], [6.526, 1.433, 5.973], [9.297, 8.483, 16.655], [8.234, 2.994, 7.726], [7.513, 10.015, 11.013], [9.153, 5.465, 6.996], [5.766, 4.856, 12.593], [7.866, 1.291, 14.724], [6.089, 9.77, 7.207], [7.461, 1.106, 11.259], [5.688, 10.218, 13.201], [8.081, 5.749, 9.315], [10.34, 10.21, 10.975], [0.906, 4.164, 11.966], [5.876, 3.805, 6.587], [0.938, 0.2, 15.19], [0.649, 10.423, 12.402], [6.474, 5.305, 11.231], [2.072, 3.908, 10.905], [10.291, 7.312, 8.309], [7.688, 7.738, 7.785], [4.943, 3.433, 7.898], [9.134, 0.652, 13.918], [8.811, 6.591, 8.117], [9.366, 3.856, 6.844], [3.839, 0.305, 6.542], [3.735, 7.926, 11.122], [5.399, 0.698, 6.939], [3.067, 2.691, 11.361], [9.076, 2.983, 12.315], [6.623, 5.322, 13.823], [2.15, 6.815, 13.007], [10.361, 3.581, 13.086], [8.637, 2.173, 11.008], [5.242, 8.067, 8.997], [7.945, 3.324, 10.139], [0.614, 2.312, 13.747], [3.756, 8.474, 9.568], [8.5, 3.417, 5.454], [6.584, 8.789, 8.374], [4.49, 0.622, 12.485], [10.01, 4.822, 14.015], [1.533, 9.385, 7.394], [3.312, 3.668, 7.687], [7.314, 9.8, 9.423], [6.592, 0.885, 13.822], [0.505, 9.265, 9.786], [5.182, 1.82, 8.129], [0.246, 0.728, 13.827], [7.96, 2.853, 15.018], [4.085, 2.206, 12.555], [1.046, 8.33, 8.573], [9.888, 1.22, 10.448], [8.14, 10.093, 21.948], [4.642, 1.029, 23.475], [7.917, 4.636, 19.851], [8.378, 0.602, 17.963], [9.822, 7.235, 17.579], [4.618, 5.718, 17.974], [6.107, 6.928, 18.61], [6.404, 4.316, 17.716], [10.035, 3.192, 19.2], [9.888, 5.961, 21.666], [1.136, 4.842, 21.952], [2.89, 0.705, 21.663], [2.888, 5.953, 21.657], [6.445, 0.45, 18.558], [9.89, 0.71, 21.655], [10.07, 9.71, 17.517], [6.175, 8.029, 15.927], [6.39, 7.429, 23.048], [1.138, 1.027, 23.476], [4.398, 4.078, 15.542], [1.174, 0.888, 17.079], [1.135, 3.469, 23.426], [1.043, 9.891, 19.87], [7.475, 6.326, 16.302], [4.635, 3.471, 23.43], [8.07, 5.959, 18.274], [2.888, 3.427, 21.47], [9.514, 8.285, 15.117], [6.387, 3.16, 19.406], [8.137, 6.281, 23.482], [1.355, 2.088, 18.986], [2.963, 4.53, 17.833], [2.459, 2.264, 16.456], [8.343, 9.916, 19.751], [9.888, 8.684, 21.469], [6.389, 8.682, 21.465], [6.538, 8.813, 19.231], [9.89, 7.431, 23.054], [4.639, 6.28, 23.471], [4.603, 9.594, 19.788], [9.89, 3.434, 21.468], [9.743, 4.685, 17.958], [2.89, 7.426, 23.045], [2.889, 8.678, 21.461], [9.891, 2.177, 23.05], [6.391, 0.71, 21.658], [6.39, 2.175, 23.053], [2.867, 3.301, 19.377], [8.176, 2.213, 19.256], [8.14, 1.028, 23.476], [1.139, 10.092, 21.947], [2.89, 2.176, 23.054], [9.995, 8.517, 19.441], [4.869, 1.52, 16.08], [8.139, 8.723, 23.421], [2.715, 8.757, 19.362], [4.638, 8.721, 23.419], [8.141, 3.469, 23.423], [4.639, 4.838, 21.951], [6.39, 5.957, 21.66], [8.14, 4.844, 21.953], [8.277, 7.414, 19.644], [4.716, 4.609, 19.812], [1.107, 7.394, 19.525], [1.141, 8.721, 23.42], [4.64, 10.092, 21.947], [3.295, 7.124, 18.372], [4.629, 0.463, 17.733], [1.141, 6.28, 23.477], [1.15, 4.518, 19.83], [6.384, 3.431, 21.472], [5.281, 9.087, 17.299], [1.626, 6.242, 15.726], [2.698, 10.184, 17.818], [4.53, 2.124, 19.017], [9.934, 1.854, 17.52], [1.215, 5.9, 17.934], [4.773, 6.625, 16.058], [0.254, 6.754, 14.177], [7.774, 8.745, 17.243], [6.842, 4.405, 15.591], [3.379, 5.804, 14.776]]}, "notes_on_the_results": {"known_limit": "Where our DFT code holds a lanthanide's 4f shell in the core, it uses pslibrary's PAW files with an added f projector. That projector was set by agreement with VASP, so a repeat in VASP isn't wholly independent. "}, "run_times": ["melt and quench of 2 cells with the learned potential PET-MAD, 64 runs (154 atoms): 1,740 to 5,097 s each on 4 vCPUs (AMD EPYC, Intel Xeon).", "r²SCAN relaxation in our DFT code, 128 runs (154 atoms): 79 to 1,364 s each on 16 vCPUs (AMD EPYC, Intel Xeon).", "HSE06 single point in our DFT code, 4 runs (154 atoms): 399 to 471 s each on 16 vCPUs (AMD EPYC)."]}